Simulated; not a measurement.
{"material": "amorphous SiO₂/largely crystalline HfO₂ with an oxide layer of 75% Be and 25% Y", "family": "dipole layers between amorphous silica and largely crystalline hafnia", "design": {"dopant": "Be", "codopant": "Y", "share": 25}, "added_cations_1e14_per_cm2": {"Be": 5.44, "Y": 1.81}, "method": "Learned potentials made this structure. NEP89 quenched the two films, and PET-MAD relaxed them, and then, with every mass set to 25 u, melted the middle of the stack at 5000 K, held it at 3200 K for 4.5 ps, cooled it to 1400 K in 9 ps and then to 100 K, and relaxed it. r²SCAN at 500 eV (PAW, Γ point, dipole correction) then relaxed it for up to 12 steps, towards 0.12 eV/Å. Atoms tagged 0 stayed where the potentials put them, and those tagged 2 moved as one body. The undoped stacks' and crystalline oxides' values were calculated beforehand in the DFT code, with the same PAW files. A threshold shift is the vacuum step of a blank, which is the same stack with a layer of HfO₂, less this stack's.", "check_against_measurements": "This method missed its check: for six elements, differences between mean shifts were 0.32 V off, where 0.25 was allowed and predicting no change gives 0.44. That supports a large change's direction, and not its size. The other quantities are unchecked. No measured shift was compared for Be. Measured with Y alone, in other stacks: −0.14 V for 0.1 nm of its oxide, and −0.22 V for 0.7 nm (Zheng et al., IEEE Transactions on Electron Devices, 2022).", "limits": "There is no silicon channel, gate metal or fixed charge, and the layer was put at the interface by hand. The potentials have no explicit long-range electrostatics. PET-MAD's energies favour large dipoles more than r²SCAN's do, so it probably exaggerates differences between layers. The slab's free faces can set its gap. The melt's height is fixed by an assumed volume for each oxide, which the added thickness mostly repeats.", "note": "This is one small glass. Its step scatters from glass to glass by 0.6 to 1.2 V, depending on the layer, so only the mean of many is a prediction. A state's shares are as the DFT code divides it among the atoms, and another division would give other shares.", "zero_of_the_shifts": "The blank only adds HfO₂ to HfO₂, which should shift nothing, yet its vacuum step lies 0.26 ± 0.05 V from that of the stack with no layer, for an unknown cause. So the zero of these shifts is unsure by about that much, and those from the blank were mostly more negative than the measured ones. This layer's mean shift is negative from the blank and positive from the stack with no layer, so the calculation doesn't show which way it moves a threshold.", "threshold_shift_of_all_cells_V": {"mean": -0.084, "standard_error": 0.073, "cells": 128, "mean_from_the_stack_with_no_layer": 0.18}, "r2SCAN": {"vacuum_step_hafnia_less_silica_eV": -1.911, "slab_gap_eV": 4.155, "highest_filled_state_shares": {"Si": 0.03, "O": 0.94, "Hf": 0.0, "Y": 0.0, "Be": 0.02}, "lowest_empty_state_shares": {"Si": 0.0, "O": 0.4, "Hf": 0.6, "Y": 0.0, "Be": 0.0}, "threshold_shift_V": 0.438, "largest_force_left_eV_per_angstrom": 0.079, "dopants": {"Be": {"effective_coordination_number": 2.88, "oxygen_bond_angstrom": 1.571, "share_of_its_oxygens_on_Si": 0.67, "share_of_its_oxygens_on_Hf": 0.4}, "Y": {"effective_coordination_number": 5.78, "oxygen_bond_angstrom": 2.261, "share_of_its_oxygens_on_Si": 0.46, "share_of_its_oxygens_on_Hf": 0.85}}, "Si_O_Si_bridges": 40, "oxygens_on_one_Si": 16, "O_O_bonds": 0}, "structure_from_the_learned_potentials": {"cell_angstrom": [10.5, 10.5, 28.0], "elements": "Si Si O O O O O Si O O Si O O O Si O O O Si O O Si Si O O O O Si O O O O Si O Si O Si O Si O O O O O Si O Si Si Si O O Si Si O O O O O O Si O O O O O Si O Si Si O Si O O O O Hf O Hf Hf Hf O O O O O O Hf Hf Hf O O O Hf Hf Hf O O O O O Hf O O O O Hf Hf O O Hf O Hf O O O Hf Hf O O O Hf Hf O O Hf O Hf Hf O Hf O Hf O O O O O O O O O O O O O O Y O O Be Be Be O O Be O O Be Y Be O", "tags": "00011101010000001100100100011011000111101101111110000000010110110001011022212212211211211212211211212222111122221212121212111122212211111111222211111111111111111", "positions_angstrom": [[7.484, 8.54, 6.273], [7.099, 0.85, 6.261], [1.597, 6.34, 5.93], [8.151, 10.084, 11.502], [8.634, 7.616, 10.505], [8.748, 0.686, 16.921], [4.735, 9.194, 8.939], [1.778, 8.908, 11.711], [6.748, 2.186, 5.395], [0.182, 9.118, 11.395], [2.865, 2.581, 6.398], [6.34, 3.605, 7.505], [8.898, 7.745, 6.319], [1.711, 3.65, 5.961], [1.023, 4.974, 6.572], [5.766, 0.5, 7.161], [6.839, 2.085, 11.446], [6.317, 7.965, 11.315], [5.43, 6.338, 6.036], [4.28, 2.982, 5.758], [6.704, 5.508, 9.909], [6.027, 9.98, 8.411], [9.657, 0.68, 8.091], [10.143, 4.492, 10.026], [5.428, 6.012, 7.651], [2.886, 7.628, 7.887], [1.308, 4.886, 8.174], [2.988, 5.526, 11.062], [2.579, 5.058, 12.635], [9.919, 5.189, 6.38], [6.488, 0.391, 9.632], [8.277, 5.466, 14.855], [6.574, 5.019, 8.288], [10.076, 2.051, 8.886], [5.82, 3.424, 5.964], [1.603, 2.596, 10.316], [0.098, 3.203, 15.931], [5.788, 6.379, 14.457], [1.77, 6.246, 13.572], [6.456, 7.503, 5.607], [4.266, 1.844, 10.263], [1.612, 6.16, 10.404], [7.07, 8.876, 7.821], [2.628, 10.097, 12.37], [7.321, 6.679, 10.933], [7.516, 5.91, 12.364], [6.954, 5.402, 13.823], [5.667, 1.227, 10.809], [9.255, 9.178, 10.63], [3.097, 2.569, 7.997], [2.08, 8.963, 5.801], [1.762, 10.338, 6.632], [2.645, 7.499, 6.283], [8.332, 1.097, 7.281], [2.472, 10.2, 8.075], [7.482, 9.965, 5.461], [10.321, 6.966, 8.331], [2.5, 8.693, 10.249], [4.007, 6.961, 5.593], [0.516, 5.705, 9.308], [3.707, 2.261, 15.44], [2.395, 1.121, 5.877], [9.434, 9.967, 9.195], [3.503, 4.296, 10.13], [0.201, 0.15, 6.961], [9.241, 6.435, 7.21], [7.943, 5.784, 7.901], [10.465, 2.852, 10.231], [3.154, 8.936, 8.809], [9.571, 2.192, 11.375], [3.071, 2.801, 9.635], [5.884, 4.93, 5.309], [5.54, 4.216, 20.675], [5.542, 7.716, 20.668], [8.067, 0.722, 20.869], [10.472, 7.766, 18.417], [8.064, 7.721, 20.866], [4.283, 0.716, 22.252], [5.033, 0.787, 18.662], [9.533, 4.218, 22.264], [2.813, 7.713, 20.859], [4.093, 2.672, 18.765], [6.713, 4.22, 17.094], [0.292, 0.729, 20.671], [6.179, 3.997, 13.835], [4.07, 6.01, 18.745], [4.284, 4.214, 22.258], [7.684, 2.345, 17.405], [2.836, 9.285, 17.265], [5.573, 2.468, 22.632], [5.894, 1.147, 16.881], [0.289, 4.216, 20.681], [9.533, 7.719, 22.253], [5.299, 8.295, 15.119], [7.925, 5.976, 16.969], [3.134, 2.462, 22.687], [1.401, 2.39, 18.972], [9.401, 9.481, 18.689], [0.325, 9.471, 22.615], [3.878, 4.416, 16.848], [1.701, 9.467, 21.148], [0.291, 7.715, 20.67], [2.817, 0.719, 20.862], [3.134, 9.464, 22.673], [9.278, 6.006, 18.439], [10.396, 0.783, 18.494], [5.279, 4.338, 18.556], [1.406, 6.012, 18.878], [8.383, 5.974, 22.686], [9.536, 0.72, 22.256], [5.544, 0.726, 20.673], [1.697, 2.466, 21.161], [4.012, 7.609, 16.817], [5.572, 9.467, 22.62], [6.559, 2.417, 19.062], [6.949, 5.969, 21.157], [2.693, 2.668, 17.245], [8.065, 4.219, 20.878], [1.25, 4.228, 16.715], [3.134, 5.969, 22.684], [5.332, 7.62, 18.589], [6.952, 9.471, 21.156], [9.157, 2.303, 18.881], [1.417, 7.784, 16.954], [7.851, 9.365, 17.098], [0.713, 1.804, 16.555], [4.282, 7.714, 22.247], [1.697, 5.963, 21.16], [8.386, 9.47, 22.684], [2.605, 6.055, 17.151], [0.323, 5.971, 22.632], [6.949, 2.47, 21.163], [4.143, 9.321, 18.777], [1.947, 7.626, 12.732], [6.643, 9.498, 18.811], [9.215, 3.661, 16.727], [9.079, 7.796, 16.793], [2.668, 6.033, 14.957], [1.402, 9.62, 18.794], [6.878, 9.385, 15.329], [8.385, 2.469, 22.691], [5.573, 5.968, 22.624], [0.325, 2.466, 22.635], [2.813, 4.215, 20.875], [6.534, 7.461, 16.947], [5.373, 10.452, 11.839], [10.417, 4.183, 18.633], [4.649, 8.508, 13.215], [4.04, 9.882, 15.615], [4.397, 0.914, 15.947], [8.247, 1.47, 11.483], [9.763, 4.999, 14.244], [3.294, 0.762, 17.455], [6.658, 5.971, 19.015], [6.671, 9.503, 11.573], [10.361, 3.558, 14.429], [4.186, 6.534, 11.262], [4.095, 9.841, 12.583], [4.2, 4.258, 14.531], [4.933, 7.581, 11.994], [0.223, 6.042, 13.817]]}, "structure_after_r2SCAN": {"cell_angstrom": [10.5, 10.5, 28.0], "elements": "Si Si O O O O O Si O O Si O O O Si O O O Si O O Si Si O O O O Si O O O O Si O Si O Si O Si O O O O O Si O Si Si Si O O Si Si O O O O O O Si O O O O O Si O Si Si O Si O O O O Hf O Hf Hf Hf O O O O O O Hf Hf Hf O O O Hf Hf Hf O O O O O Hf O O O O Hf Hf O O Hf O Hf O O O Hf Hf O O O Hf Hf O O Hf O Hf Hf O Hf O Hf O O O O O O O O O O O O O O Y O O Be Be Be O O Be O O Be Y Be O", "tags": "00011101010000001100100100011011000111101101111110000000010110110001011022212212211211211212211211212222111122221212121212111122212211111111222211111111111111111", "positions_angstrom": [[7.484, 8.54, 6.273], [7.099, 0.85, 6.261], [1.597, 6.34, 5.93], [8.137, 10.141, 11.482], [8.616, 7.677, 10.456], [8.486, 0.873, 16.565], [4.735, 9.194, 8.939], [1.741, 9.058, 11.66], [6.748, 2.186, 5.395], [0.154, 9.234, 11.346], [2.865, 2.581, 6.398], [6.34, 3.605, 7.505], [8.898, 7.745, 6.319], [1.711, 3.65, 5.961], [1.023, 4.974, 6.572], [5.766, 0.5, 7.161], [6.92, 2.161, 11.344], [6.264, 8.092, 11.131], [5.43, 6.338, 6.036], [4.28, 2.982, 5.758], [6.672, 5.539, 9.882], [6.027, 9.98, 8.411], [9.657, 0.68, 8.091], [10.165, 4.487, 10.034], [5.428, 6.012, 7.651], [2.886, 7.628, 7.887], [1.308, 4.886, 8.174], [2.949, 5.599, 10.94], [2.457, 5.163, 12.491], [9.919, 5.189, 6.38], [6.488, 0.393, 9.628], [8.098, 5.608, 14.653], [6.574, 5.019, 8.288], [10.076, 2.051, 8.886], [5.82, 3.424, 5.964], [1.628, 2.596, 10.312], [-0.158, 3.335, 15.572], [5.61, 6.482, 14.302], [1.593, 6.363, 13.368], [6.456, 7.503, 5.607], [4.312, 1.952, 10.24], [1.582, 6.26, 10.331], [7.07, 8.876, 7.821], [2.56, 10.285, 12.283], [7.265, 6.782, 10.82], [7.417, 6.056, 12.261], [6.769, 5.514, 13.649], [5.709, 1.325, 10.762], [9.224, 9.232, 10.604], [3.097, 2.569, 7.997], [2.08, 8.963, 5.801], [1.762, 10.338, 6.632], [2.645, 7.499, 6.283], [8.332, 1.097, 7.281], [2.472, 10.2, 8.075], [7.482, 9.965, 5.461], [10.321, 6.966, 8.331], [2.52, 8.745, 10.256], [4.007, 6.961, 5.593], [0.494, 5.708, 9.286], [3.469, 2.429, 15.111], [2.395, 1.121, 5.877], [9.396, 9.972, 9.16], [3.46, 4.356, 10.04], [0.201, 0.15, 6.961], [9.241, 6.435, 7.21], [7.943, 5.784, 7.901], [10.492, 2.844, 10.232], [3.154, 8.936, 8.809], [9.634, 2.156, 11.383], [3.072, 2.839, 9.608], [5.884, 4.93, 5.309], [5.239, 4.413, 20.308], [5.241, 7.914, 20.301], [7.766, 0.92, 20.502], [10.198, 7.958, 18.056], [7.763, 7.918, 20.499], [3.982, 0.914, 21.885], [4.757, 0.954, 18.302], [9.232, 4.416, 21.897], [2.512, 7.91, 20.492], [3.809, 2.833, 18.432], [6.448, 4.405, 16.747], [-0.008, 0.926, 20.304], [5.996, 4.114, 13.594], [3.797, 6.19, 18.43], [3.984, 4.412, 21.89], [7.415, 2.526, 17.04], [2.559, 9.466, 16.878], [5.272, 2.666, 22.265], [5.625, 1.322, 16.517], [-0.012, 4.414, 20.314], [9.232, 7.917, 21.886], [5.098, 8.45, 14.847], [7.63, 6.192, 16.683], [2.833, 2.66, 22.32], [1.113, 2.576, 18.617], [9.112, 9.667, 18.345], [0.024, 9.668, 22.248], [3.612, 4.573, 16.562], [1.4, 9.664, 20.781], [-0.01, 7.912, 20.303], [2.516, 0.917, 20.494], [2.833, 9.662, 22.306], [9.005, 6.188, 18.099], [10.112, 0.969, 18.124], [5.003, 4.497, 18.202], [1.11, 6.189, 18.542], [8.082, 6.172, 22.318], [9.236, 0.918, 21.888], [5.243, 0.924, 20.306], [1.396, 2.664, 20.794], [3.739, 7.784, 16.491], [5.272, 9.665, 22.252], [6.273, 2.608, 18.696], [6.648, 6.166, 20.79], [2.428, 2.825, 16.908], [7.764, 4.417, 20.511], [0.976, 4.371, 16.365], [2.834, 6.167, 22.316], [5.025, 7.814, 18.251], [6.651, 9.668, 20.789], [8.867, 2.477, 18.537], [1.149, 7.95, 16.613], [7.59, 9.565, 16.763], [0.458, 1.938, 16.199], [3.981, 7.911, 21.88], [1.396, 6.161, 20.793], [8.085, 9.667, 22.317], [2.344, 6.222, 16.857], [0.022, 6.168, 22.264], [6.648, 2.668, 20.796], [3.84, 9.502, 18.416], [1.884, 7.781, 12.667], [6.348, 9.724, 18.469], [8.966, 3.773, 16.372], [8.812, 7.986, 16.455], [2.448, 6.146, 14.752], [1.115, 9.811, 18.417], [6.667, 9.56, 14.965], [8.084, 2.666, 22.324], [5.272, 6.165, 22.257], [0.024, 2.664, 22.267], [2.512, 4.413, 20.508], [6.273, 7.715, 16.648], [5.368, 10.592, 11.817], [10.131, 4.349, 18.265], [4.513, 8.593, 12.952], [3.834, 10.051, 15.267], [4.167, 1.089, 15.599], [8.291, 1.477, 11.461], [9.548, 5.161, 13.942], [3.029, 0.927, 17.095], [6.381, 6.164, 18.644], [6.639, 9.61, 11.49], [10.107, 3.711, 14.074], [4.179, 6.557, 11.139], [4.032, 9.998, 12.448], [4.003, 4.402, 14.266], [4.862, 7.705, 11.749], [0.033, 6.19, 13.522]]}, "run_times": ["melt and quench of 2 cells with the learned potential PET-MAD, 64 runs (161 atoms): 2,073 to 7,025 s each on 4 vCPUs (AMD EPYC, Intel Xeon).", "r²SCAN relaxation, 128 runs (161 atoms): 112 to 794 s each on 16 vCPUs (AMD EPYC, Intel Xeon).", "HSE06 single point, 4 runs (161 atoms): 350 to 705 s each on 16 vCPUs (AMD EPYC, Intel Xeon)."]}